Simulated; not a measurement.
{"formula": "Ca2SiO4", "space_group": "I4/mmm", "property": "infrared spectrum", "method": {"name": "r²SCAN, from the harmonic vibrations at Γ and the Born charges", "program": "dft", "known_error": "In our tests of r²SCAN on 200 measured infrared and Raman lines of 41 crystals, half of the frequencies were within 1.6% and nine in ten within 7%, soft ones worst, but no intensity was compared with a measurement."}, "notes": ["By symmetry, the optical modes are 2A1g + 2Eg, seen in Raman spectra alone; 3A2u + 4Eu, seen in infrared spectra alone; and B2u, seen in neither.", "Only a few kinds of bond are examined in naming a mode's motion, so it may also stretch others.", "The lines are at their harmonic, transverse frequencies. Stability away from Γ wasn't calculated. Intensities are areas, averaged over directions and for a mole of the formula as it's written. A relative one has the largest as 100, and is null where symmetry forbids the line. Brackets give the direction of the field that is absorbed. Only the main shares of the kinetic energy are given.", "The remaining notes are on the crystal's structure and ground state.", "The gap in r²SCAN is typically 20 to 30% too narrow, by our tests."], "values": {"infrared_active_lines": 7, "strongest_line_cm-1": 442, "its_intensity_km_per_mol": 2254, "total_intensity_km_per_mol": 6212, "highest_polar_longitudinal_frequency_cm-1": 835, "lines": [{"frequency_cm-1": 202, "symmetry": "Eg", "relative_intensity": null, "raman_active": true, "kinetic_energy": "Ca 100%"}, {"frequency_cm-1": 238, "symmetry": "Eu (⊥ c)", "relative_intensity": 63, "raman_active": false, "kinetic_energy": "Ca 52%, O 40%"}, {"frequency_cm-1": 302, "symmetry": "A2u (∥ c)", "relative_intensity": 30, "raman_active": false, "kinetic_energy": "Ca 53%, O 38%"}, {"frequency_cm-1": 334, "symmetry": "A1g", "relative_intensity": null, "raman_active": true, "kinetic_energy": "Ca 98%"}, {"frequency_cm-1": 358, "symmetry": "Eu (⊥ c)", "relative_intensity": 0, "raman_active": false, "kinetic_energy": "O 96%"}, {"frequency_cm-1": 377, "symmetry": "Eg", "relative_intensity": null, "raman_active": true, "kinetic_energy": "O 100%"}, {"frequency_cm-1": 402, "symmetry": "B2u", "relative_intensity": null, "raman_active": false, "kinetic_energy": "O 100%"}, {"frequency_cm-1": 442, "symmetry": "Eu (⊥ c)", "relative_intensity": 100, "raman_active": false, "kinetic_energy": "Si 69%, O 30%", "motion": "stretches Si–O"}, {"frequency_cm-1": 533, "symmetry": "A2u (∥ c)", "relative_intensity": 59, "raman_active": false, "kinetic_energy": "Si 71%, O 29%", "motion": "stretches Si–O"}, {"frequency_cm-1": 621, "symmetry": "A1g", "relative_intensity": null, "raman_active": true, "kinetic_energy": "O 98%", "motion": "stretches Si–O"}, {"frequency_cm-1": 630, "symmetry": "A2u (∥ c)", "relative_intensity": 0, "raman_active": false, "kinetic_energy": "O 97%"}, {"frequency_cm-1": 742, "symmetry": "Eu (⊥ c)", "relative_intensity": 23, "raman_active": false, "kinetic_energy": "O 97%", "motion": "stretches Si–O"}]}, "structure": {"cell": {"a": 3.567, "c": 11.637}, "sites": [["Ca", "4e", 0, 0, 0.3538], ["Si", "2a", 0, 0, 0], ["O", "4c", 0, 0.5, 0], ["O", "4e", 0, 0, 0.1553]], "relaxed_in": "r²SCAN", "starting_structure": "a calculated one from the Materials Project"}, "ground_state": {"method": "r²SCAN", "program": "dft", "energy_above_hull_meV_per_atom": 153, "magnetic_order": "none"}, "notes_on_the_results": {"notes": ["The Born charges, as means over directions and each element's atoms, are 2.42 for Ca, 3.96 for Si and −2.20 for O. A line's dipole needn't follow from the mean Born charges, since their principal values run from −3.08 to −1.78 for O.", "The remaining notes are on the crystal's structure and ground state.", "The crystal lies 153 meV per atom above another structure of this formula, a measured one (COD 9014595) in space group Pnma."]}, "run_times": {"this_property": ["r²SCAN DFPT Γ-point phonons, permittivity and Born charges with their ground state (7 atoms, 147 k-points, further k-points of its own for the field's response): 17 s on 4 vCPUs (AMD EPYC)."]}}